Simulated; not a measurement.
{"formula": "Y2Rh2Ir3B4", "space_group": "Fmmm", "property": "relaxed structure and formation energy", "method": {"name": "r²SCAN", "program": "dft", "known_error": "On alloys and other crystals with few anions or none in our tests, it missed measured formation enthalpies by 0.05 eV per atom and volumes by 1.5% on average. Its competing phases and elements may have used any of our builds. Put on one zero, their energies agreed within 0.13 meV per atom in nine of ten, but about one magnetic run in fifty ended in another state."}, "notes": ["A learned potential took the relaxation's first steps, and DFT finished it. No distortion of lower symmetry was looked for, except any that an order of spins or orbitals brings, so the crystal may be unstable against one.", "The values with spin–orbit coupling rest on a further run, with no atom moved. All the others leave it out.", "The hull is built from a list of measured and predicted phases of these elements, in the same method. Most of those were relaxed by a learned potential and then loosely by DFT, which in a few left the potential's cell as it was.", "In our tests the cohesive energies of 22 transition metals missed by 0.4 eV per atom on average, and a compound carries its elements' errors in proportion.", "The states at the Fermi level are averaged over about 0.1 eV.", "A label such as Ir1 counts that element's sites, in the structure's order.", "The formation energy is relative to hcp Y (ferromagnetic in r²SCAN, unlike the real metal; the moments lower that metal by about 40 meV per Y atom), fcc Rh, fcc Ir and α-rhombohedral B."], "values": {"formation_energy_eV_per_atom": -0.795, "energy_above_hull_meV_per_atom": 51, "cohesive_energy_eV_per_atom": 6.73, "band_gap_eV": 0.0, "states_at_fermi_level_per_eV_per_atom": 0.28, "unenhanced_sommerfeld_coefficient_mJ_per_K2_per_mol_of_atoms": 0.65, "density_g_per_cm3": 11.11, "volume_Å3_per_atom": 13.64, "magnetic_order": "none", "formation_energy_with_spin_orbit_eV_per_atom": -0.785, "band_gap_with_spin_orbit_eV": 0.0, "states_at_fermi_level_with_spin_orbit_per_eV_per_atom": 0.28, "dimensions_of_bonding": 3, "is_polar": false, "nearest_neighbours_Å": {"Rh–B": 2.11, "Ir–B": 2.14, "Y–B": 2.98}, "neighbours": {"Y": "8 B (2 at 2.98, 4 at 3.13 and 2 at 3.33 Å), 4 Rh at 3.05 Å, 6 Ir (2 at 3.16 and 4 at 3.21 Å) and 3 Y (1 at 3.19 and 2 at 3.69 Å)", "Rh": "4 B at 2.11 Å, 2 Rh at 2.73 Å, 2 Ir at 2.83 Å and 4 Y at 3.05 Å", "Ir1": "4 B at 2.14 Å, 4 Ir at 2.78 Å and 4 Y at 3.16 Å", "Ir2": "4 B at 2.22 Å, 4 Ir (2 at 2.73 and 2 at 2.78 Å), 2 Rh at 2.83 Å and 4 Y at 3.21 Å", "B": "2 Rh at 2.11 Å, 3 Ir (1 at 2.14 and 2 at 2.22 Å) and 3 Y (1 at 2.98 and 2 at 3.13 Å)"}, "lowest_mixture_of_other_formulas": [{"formula": "Y2Ir5B4", "space_group": "Fmmm", "share_of_atoms": 0.5, "formation_energy_eV_per_atom": -0.825, "structure_is_from": "OQMD"}, {"formula": "Y2Rh4IrB4", "space_group": "Fmmm", "share_of_atoms": 0.5, "formation_energy_eV_per_atom": -0.809, "structure_is_from": "OQMD"}], "energy_above_that_mixture_meV_per_atom": 22}, "structure": {"cell": {"a": 5.466, "b": 9.699, "c": 11.32}, "sites": [["Y", "8i", 0, 0, 0.3592], ["Rh", "8f", 0.25, 0.25, 0.25], ["Ir", "4a", 0, 0, 0], ["Ir", "8e", 0.25, 0.25, 0], ["B", "16m", 0, 0.1571, 0.1325]], "relaxed_in": "r²SCAN", "before_relaxation": {"source": "a calculated one from the Open Quantum Materials Database", "space_group": "Fmmm", "cell": {"a": 5.494, "b": 9.751, "c": 11.377}, "sites": [["Y", "8i", 0, 0, 0.3585], ["Rh", "8f", 0.25, 0.25, 0.25], ["Ir", "4a", 0, 0, 0], ["Ir", "8e", 0.25, 0.25, 0], ["B", "16m", 0, 0.1562, 0.1329]]}}, "notes_on_the_results": {"notes": ["The crystal lies 51 meV per atom above another structure of this formula, one from OQMD in space group Fmmm too but with its atoms arranged differently. That structure has a formation energy of −0.846 eV per atom and 13.7 Å³ per atom, and is listed with 11 atoms in its primitive cell. On its own mesh of k-points, that structure's gap is zero in r²SCAN.", "No lower state came from starting with parallel or opposed spins."]}, "run_times": {"relaxation_and_ground_state": ["The learned potential PET-MAD, first guess at the structure, which DFT may not use (11 atoms): 12 s on 4 vCPUs (Intel Xeon).", "r²SCAN single point, 6 runs (11 atoms): from 15 s (60 k-points, spin-polarised) to 41 s (240 k-points, spin-polarised, light settings) on 4 vCPUs (Intel Xeon), summing to 2.3 min.", "r²SCAN single point, 5 runs: from 5 s (11 atoms, 9×9×9 k-mesh) to 30 s (22 atoms, 120 k-points, spin-polarised, light settings) on 16 vCPUs, summing to 83 s.", "r²SCAN relaxation (11 atoms, 256 k-points, 6 steps): 12 s on 16 vCPUs (Intel Xeon).", "r²SCAN single point with band energies (11 atoms, 7×7×7 k-mesh, bands at 258 k-points): 6 s on 16 vCPUs (AMD EPYC).", "r²SCAN single point with density of states (11 atoms, 162 k-points, 1,296-point k-mesh for the density of states): 7 s on 16 vCPUs (AMD EPYC).", "r²SCAN+SOC single point with density of states (11 atoms, 162 k-points, 1,296-point k-mesh for the density of states): 17 s on 16 vCPUs (AMD EPYC).", "Together these used 43 vCPU-minutes."]}}